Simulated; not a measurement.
{"formula": "NbCrPd14", "space_group": "P4/mmm", "property": "orbital make-up of the electronic states", "method": {"name": "r²SCAN, with Löwdin's projections of the states", "program": "our DFT code", "known_error": "In our tests on 61 crystals, our DFT code and VASP agreed within 0.05 eV on a centre and 1 point on a share nine times in ten, but another choice of orbitals often changes a share by 10 to 60% of itself, and typically moves a centre by 0.1 eV, or by 0.3 for an early metal's d and 0.7 for a metal's p."}, "notes": ["Our DFT code projects the states on free atoms' orbitals, made orthogonal by Löwdin's method, and our own script averages over energy, so counts and shares are approximate.", "A shell's centre is the mean energy of the middle 80% of its filled states, over all its element's atoms, and its marks are the means around their 10% and 90% points. Its count includes its share of the bonds, so a formally empty shell has one too.", "Energies are from the Fermi level, and states are counted down to −12 eV, or −17 for Nb 4d and Cr 3d. A shell may have gaps between its marks, so its centre is a mean and needn't be a level. Weight in a distant band can pull a mark far out, and the centre too.", "Densities of states are of both spins, and are converged to about 5%, except beside narrow peaks and in dips. Those at the Fermi level are averaged over about 0.1 eV, so beside a steep edge they take in its tail.", "The rest of the states lies in shells that aren't named, such as most elements' outer s, or in no orbital, as between the atoms. Most metals' empty p shells aren't projected on, so their neighbours' counts and shares take in part of that weight.", "The remaining notes are on the crystal's structure and ground state.", "r²SCAN puts the magnetic metals Cr, Fe and Co too low in energy beside many of their compounds, so one that has been made can seem unstable, most of all where that element is among its competing phases.", "r²SCAN can give a metal moments that are too large, or that the real one lacks, and can choose the wrong order."], "values": {"filled_shells": {"Nb 4d": {"electrons_per_atom": 3.8, "centre_eV": -3.36, "lower_mark_eV": -5.2, "upper_mark_eV": -0.9}, "Cr 3d": {"electrons_per_atom": 4.8, "centre_eV": -1.79, "lower_mark_eV": -4.4, "upper_mark_eV": -0.3}, "Pd 4d": {"electrons_per_atom": 9.3, "centre_eV": -2.71, "lower_mark_eV": -4.7, "upper_mark_eV": -0.6}}, "states_at_the_fermi_level_per_eV_per_atom": 1.05, "mean_states_per_eV_per_atom_in_ranges_from_the_fermi_level": {"−1.5 to 0 eV": 1.53, "−0.3 to 0 eV": 1.37, "0 to 0.3 eV": 0.73, "0 to 1.5 eV": 0.5}, "shares_at_the_fermi_level_percent": {"Pd 4d": 77, "Cr 3d": 9, "Nb 4d": 4, "the rest": 10}, "states_at_the_fermi_level_per_eV_per_atom_of_its_element": {"Nb 4d": 0.68, "Cr 3d": 1.47, "Pd 4d": 0.93}}, "structure": {"cell": {"a": 5.543, "c": 7.799}, "sites": [["Nb", "1a", 0, 0, 0], ["Cr", "1c", 0.5, 0.5, 0], ["Pd", "1b", 0, 0, 0.5], ["Pd", "1d", 0.5, 0.5, 0.5], ["Pd", "2e", 0, 0.5, 0.5], ["Pd", "2f", 0, 0.5, 0], ["Pd", "8r", 0.2493, 0.2493, 0.2436]], "relaxed_in": "r²SCAN", "starting_structure": "a calculated one from the Alexandria database"}, "ground_state": {"method": "r²SCAN", "program": "our DFT code", "energy_above_hull_meV_per_atom": 25, "magnetic_order": "antiferromagnetic"}, "notes_on_the_results": {"notes": ["Within 1.5 eV of the Fermi level the density of states, per eV and atom and averaged over about 0.1 eV, is highest (1.84) at the lower end of that range. Within 1.5 eV of the Fermi level it is lowest (0.35) at +1.05 eV."]}, "run_times": {"this_property": ["Our DFT code, r²SCAN single point with density of states (32 atoms, 147 k-points, 720-point k-mesh for the density of states, spin-polarised): 1.8 min on 16 vCPUs (AMD EPYC)."]}}